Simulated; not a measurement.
{"material": "amorphous B₆₃Ca₃₇ oxynitride with 24% N", "nominal_atomic_percent": {"B": 28.98, "Ca": 17.02, "N": 12.96, "O": 41.04}, "how_its_cells_were_made": "The learned potential PET-MAD-S 1.6 cooled 6 melts of about 100 atoms (starting temperature 2500 to 3100 K) at 68 to 86 K/ps, with its pressure corrected to DFT's, to 45% of their starting temperature, and then to 300 K in a few ps. VASP, in r²SCAN+rVV10 without spin, then relaxed each glass's atoms and volume at 0 K. Springs kept the hot anions from pairing. So fast a quench leaves more disorder than a real glass has, and the composition may really crystallise or unmix.", "caution": "Some of these results are doubtful; see the notes after them.", "cell": "Number 4 of 6. One cell's values scatter about the glass's.", "atoms_in_the_cell": {"B": 29, "Ca": 17, "N": 13, "O": 41}, "structure": {"method": "A learned potential's quench, last relaxed in r²SCAN+rVV10 by our DFT code.", "cubic_cell_side_angstrom": 10.606, "positions_angstrom": {"B": [[9.86, 2.64, 6.41], [9.21, 7.66, 8.49], [0.15, 10.4, 6.98], [9.15, 0.88, 3.67], [8.41, 0.64, 1.34], [4.19, 1.46, 5.13], [2.41, 2.55, 9.93], [5.21, 3.65, 5.32], [0.58, 1.82, 4.42], [8.32, 0.38, 5.99], [10.33, 6.52, 3.07], [7.15, 9.07, 2.06], [8.0, 6.7, 2.22], [3.8, 8.26, 0.17], [7.77, 7.48, 6.45], [0.22, 1.84, 8.5], [6.04, 4.87, 2.11], [6.96, 2.98, 8.32], [4.04, 5.65, 3.14], [5.83, 4.75, 7.28], [2.04, 9.47, 1.14], [7.53, 3.41, 5.86], [1.69, 5.89, 4.42], [1.99, 6.2, 6.97], [3.27, 1.11, 1.41], [3.53, 10.13, 6.35], [4.38, 9.63, 8.76], [0.13, 4.76, 0.32], [5.81, 7.25, 2.94]], "Ca": [[7.59, 0.08, 9.11], [0.45, 1.35, 1.05], [9.96, 5.0, 7.95], [6.38, 9.47, 5.26], [9.48, 3.82, 3.27], [6.45, 1.67, 3.0], [2.14, 3.97, 2.06], [1.57, 8.97, 8.65], [5.01, 2.87, 0.27], [6.38, 7.33, 9.08], [3.14, 5.53, 9.43], [10.11, 7.56, 0.53], [2.45, 2.81, 7.08], [8.49, 3.22, 0.16], [4.02, 9.68, 3.21], [4.35, 7.01, 6.05], [10.31, 8.91, 4.74]], "N": [[6.99, 3.82, 7.21], [2.74, 2.19, 0.7], [4.08, 2.86, 5.29], [8.9, 1.53, 2.45], [1.15, 2.32, 9.39], [6.63, 6.2, 2.37], [7.34, 10.36, 1.57], [6.07, 8.63, 2.94], [9.17, 5.97, 2.49], [6.75, 2.34, 9.42], [8.86, 3.13, 5.51], [9.83, 2.59, 7.81], [4.6, 4.71, 2.28]], "O": [[2.72, 7.06, 7.74], [7.26, 0.41, 6.76], [8.15, 0.42, 4.55], [9.65, 5.13, 10.15], [2.32, 0.04, 1.87], [5.39, 5.39, 8.35], [4.0, 9.14, 5.56], [1.57, 4.99, 7.37], [6.43, 7.55, 6.65], [0.97, 9.36, 0.37], [3.53, 10.08, 7.74], [0.99, 9.47, 6.5], [10.48, 0.61, 4.08], [5.15, 4.88, 6.05], [8.99, 0.94, 0.12], [8.38, 8.07, 5.42], [5.67, 9.46, 8.72], [0.44, 0.43, 8.16], [0.29, 7.73, 2.91], [3.6, 9.34, 9.89], [0.51, 2.21, 5.76], [8.13, 8.03, 1.77], [4.62, 6.83, 3.62], [5.11, 0.7, 4.49], [6.78, 3.78, 1.66], [2.72, 5.47, 3.64], [0.42, 5.59, 3.98], [1.32, 5.46, 0.33], [6.52, 3.34, 4.87], [1.94, 6.56, 5.58], [3.02, 8.45, 1.32], [3.41, 3.26, 9.22], [10.52, 7.41, 8.68], [4.54, 0.98, 1.8], [4.48, 7.18, 10.45], [8.54, 6.84, 7.5], [1.08, 2.55, 3.45], [10.58, 3.67, 1.18], [8.44, 8.43, 9.29], [3.14, 0.75, 5.84], [9.53, 10.52, 6.39]]}}, "density": {"method": "The volume that VASP's r²SCAN+rVV10 gave after the learned potential's quench.", "known_error": "It was 4% from the measured density (root mean square) in 45 oxide glasses and dense films.", "g_per_cm3": 2.55}, "thermal_conductivity": {"method": "Calculated by the harmonic theory of Allen and Feldman, in r²SCAN+rVV10 without spin, by our plane-wave PAW DFT code. That relaxed the cell's atoms again at its volume, to 0.003 eV/Å, and found its force constants by perturbation theory, at 500 eV and Γ. They were interpolated to 4×4×4 wavevectors, with the long-ranged forces of the Born charges. A mode's diffusivity sums its couplings to the others by the heat flux, and we gave that sum's delta function a Gaussian's standard deviation of 1.6 meV, which is four spacings of the lower half of the modes. The modes have Bose–Einstein statistics, and the structure is frozen at every temperature. Anharmonicity, the long free paths of sound waves, any electrons' heat and a film's interfaces are left out.", "known_error": "It usually reads low, and it failed its check on films. For about 55 bulk oxide glasses at room temperature, it gave a median 0.8 of the measured value, and 0.65 to 1.1 for eight in ten. About a quarter of those were measured as diffusivities, which we multiplied by our own heat capacities. For 19 oxide and nitride films the median was 0.8 too, but that range was 0.5 to 1.6, and it predicted the changes between one laboratory's films no better than assuming none. In–Zn and In–Ga–Zn oxides read 0.45 to 0.75, and no oxide of Hf or Zr could be checked. Other temperatures are nearly unchecked, and the cold values can be much lower still, as Si₃N₄'s was at 100 K.", "cautions": ["Some of these results are doubtful; see the notes after them."], "at_300_k_w_per_m_k": 0.7, "along_x_y_and_z_at_300_k_w_per_m_k": [0.812, 0.666, 0.623], "by_temperature_w_per_m_k": {"100 K": 0.413, "150 K": 0.537, "200 K": 0.612, "250 K": 0.663, "300 K": 0.7, "400 K": 0.755, "500 K": 0.792, "600 K": 0.818}, "notes_on_the_results": {"cautions": ["In this cell, some interpolated modes away from Γ are imaginary, and are left out."]}}, "dielectric_response": {"method": "Perturbation theory in r²SCAN+rVV10 by our DFT code, on a shifted 2×2×2 mesh, with the ions' part from the harmonic modes at Γ. One soft mode can dominate that part in a cell.", "known_error": "These weren't themselves checked against measurements. In 356 oxide cells both constants were a median 2% above those of a method in VASP, whose static constant erred by about 25% against measured oxides. That one was 1.6 to 1.8 times too high for five of nine films with much La or Zr, and only 0.4 to 0.6 of the four highest measured constants, those of Nb₂O₅, SrTa₂O₆, LaLuO₃ and a bismuth borate.", "electronic_dielectric_constant": 2.96, "static_dielectric_constant": 9.73, "mean_born_charges_e": {"B": 2.07, "Ca": 2.36, "N": -2.11, "O": -1.78}}, "notes_on_the_results": {"caution": ["In this cell, as last relaxed in r²SCAN+rVV10 by our DFT code, boron has only two neighbours within 2 Å at 1 of 29 sites. The learned potential's fast quench often leaves such atoms, which a real glass needn't have. In r²SCAN+rVV10, cells with them typically have a harmonic mode at 1,800 to 2,100 cm⁻¹, which cells without them lack."]}, "run_times": ["r²SCAN+rVV10 relaxation, perturbation theory with a field and Allen–Feldman sums in our DFT code (100 atoms): 484 s on 16 vCPUs (AMD EPYC)."]}